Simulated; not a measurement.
{"property": "hyperfine couplings of a paramagnetic defect, as ESR and ENDOR would see them", "host": "monoclinic HfO₂", "formula": "HfO2", "defect": "an interstitial Cu", "symbol": "Cu_i", "charge": 0, "spin_S": "1/2", "method": "Every coupling is calculated by DFT, and not measured, in the plane-wave PAW program VASP 6.6.1 (a patched build), with the tensors as in Szász, Hornos, Marsman and Gali (Phys. Rev. B 88, 075202). Each is under its method's name: the screened hybrid HSE06; DD-PBE0, an unscreened hybrid with a share of 1/ε∞ = 0.22 of exact exchange (with ε∞ from r²SCAN in our DFT code); the meta-GGA r²SCAN; or the GGA PBEsol. With less exact exchange a trapped carrier tends to spread further. The cell has 144 sites, on r²SCAN's lattice from our DFT code, with the Γ point alone, a cutoff of 450 eV and the PAW files Cu_pv, Hf_sv and O. The starting structure and the spin came from an earlier search over sites, shapes and spins, in r²SCAN and HSE06 in our DFT code. HSE06 relaxed it at that spin, aiming at forces under 0.05 eV/Å. Each method was then made self-consistent at that one structure and spin, from HSE06's orbitals. The contact term includes VASP's perturbative term for the core's polarisation at Cu and O, which VASP finds with a GGA's potential in every method. It leaves out the frozen core's polarisation at Hf. No quadrupole coupling is given for Hf, as the field gradient there depends too much on the PAW file or on spin–orbit coupling. The calculation is scalar-relativistic, with no spin–orbit coupling, and so has no g shift and no orbital term. It has no vibrations either. Nuclear spins, moments and abundances are from EasySpin's table, after Stone (IAEA INDC(NDS)-0658 and 0650).", "lab_check": "For transition-metal guests' own nuclei, the method missed its check against 28 measured couplings: HSE06's median error in a coupling's size was 39%, with 8 within 30%. DD-PBE0's was 39%, r²SCAN's 51% and PBEsol's 48%. Even the 16 d³ and d⁵ ions of V to Fe, which have little orbital moment, were all too small in size in HSE06, by 30 to 57%. The 5 d⁷ and d⁸ ions of Co, Ni and Cu, whose orbital term is left out, were all too large, by 15 to 216%. For nuclei other than transition-metal guests' own, the method passed its check against 73 measured couplings of 45 centres: HSE06's median error in a coupling's size was 7%, with 65 within 30%. DD-PBE0's was 7%, r²SCAN's 10% and PBEsol's 19%. HSE06's median error in 16 measured quadrupole couplings' sizes was 8%, and 58 of 71 centres had the point group of their source's model. Signs weren't checked, and many of the measured values were read from abstracts or from others' tables. Another 8 measured centres have no finished calculation.", "known_error": "In tests in HSE06 on a few centres, the largest coupling of the atom with the most spin changed by up to 7% in a cell twice as large (5 centres, in SiC, AlN, Si₃N₄ and HfO₂), by up to 3% with a higher cutoff and finer grids (9 centres), and by under 1% when relaxed further (10). In the first two of those tests, weaker couplings changed by up to 11% and 6%. All of those were at the Γ point. For five more centres in smaller cells of InGaZnO₄, In₂O₃ and ZnO, three of them at a mean-value point, the higher cutoff and finer grids changed none by over 4%. In narrower gaps the spin reaches further, and the errors are larger: for Se⁺ in Si, in PBEsol, 512 sites on a mesh changed the nearest Si's coupling by about 20%, and a weaker one by over a factor of two. Each PAW file was tested on a few small radicals or free ions, against all-electron X2C in PySCF in the same functional, with the coupling's operator by our own code. Each isotope below has VASP's error in a for the worst test with s-like spin, and for the worst with pure p or d spin, whose a comes from polarisation alone, where there was such a test. Those errors are percentages of the all-electron HSE06 value, and a positive one lies on the side away from zero. With p or d spin, much of r²SCAN's and PBEsol's difference from HSE06 in a is this error in the core's treatment, so b and the atoms' spins compare the functionals more fairly. The field gradients weren't tested in that way. Quadrupole couplings of B, Zn, Ga, Ge and In may be somewhat off. Searching 61 defects again, with three times the random moves, found a lower state at 7 of their 183 stable charges (4%).", "definitions": "Couplings are for H = S·A·I, with the state's whole spin S, and include the sign of the isotope's magnetic moment. The isotropic part a is the contact term. The axial part b is half of the dipolar principal value of largest size, so an axial tensor has a + 2b along its axis and a − b across it. At g = 2, 28.0 MHz splits a line by 1 mT. Vzz is the electric field gradient's principal value of largest size, and η is |Vxx − Vyy|/|Vzz|. In the methods other than HSE06, b and Vzz are from the principal values whose axes lie nearest to HSE06's. An atom's spin is the net spin, in electrons, of all the space that is nearer to it than to any other atom, so a vacancy's is shared among its neighbours. The parts by angular momentum are those within its PAW sphere, which misses much of a diffuse orbital and can take in some of a neighbour's. Places are in Å from the defect's middle. They and the axes are in the Cartesian frame of the primitive cell below. A small v is a vacancy.", "notes": ["In the search this charge was never the lowest, at any Fermi level in the gap, so it would be seen only out of equilibrium, as after light or irradiation.", "Spin lies in the d shell of Hf. Except in high-spin d⁵ and octahedral d³, the missing orbital term can change its couplings by up to a factor of three, or even their sign."], "structure_in_HSE06": {"in_words": "One Cu lies between the sites, with 4 O at 1.95 to 2.37 Å and 4 Hf at 2.57 to 2.74 Å.", "atoms_as_element_x_y_z_spin": ["Cu 0.00 0.00 0.00 0.26", "O -1.22 -1.52 0.13 0.00", "O -0.81 1.31 1.21 0.07", "O 1.71 -1.07 -0.89 0.07", "O 1.18 -1.09 1.74 0.01", "Hf 1.04 0.49 -2.30 0.16", "Hf -2.48 0.06 0.86 0.01", "O -0.12 2.09 -1.64 0.05", "Hf 0.59 2.62 0.28 0.11", "O -0.72 -0.62 -2.53 0.01", "Hf 0.59 -2.65 0.35 0.00", "O 2.29 1.57 -0.70 0.07", "Hf 2.77 0.06 0.76 0.05"]}, "spin_on_all_atoms_by_element": {"HSE06": {"Cu": 0.26, "Hf": 0.38, "O": 0.35}, "DD-PBE0": {"Cu": 0.26, "Hf": 0.38, "O": 0.36}, "r²SCAN": {"Cu": 0.27, "Hf": 0.37, "O": 0.36}, "PBEsol": {"Cu": 0.25, "Hf": 0.37, "O": 0.37}}, "isotopes": {"⁶³Cu": {"I": "3/2", "γ/2π_MHz/T": 11.3, "Q_barn": -0.22, "natural_abundance_percent": 69.17, "tests_on_radicals": {"with pure d spin": {"all_electron_a_in_HSE06_MHz": -367, "VASP's_error_percent": {"HSE06": -21, "r²SCAN": 2}}, "with s-like spin": {"all_electron_a_in_HSE06_MHz": 5937, "VASP's_error_percent": {"HSE06": 1, "r²SCAN": 1, "PBEsol": 3}}, "VASP's_error_in_b_in_HSE06_percent": 6}}, "¹⁷O": {"I": "5/2", "γ/2π_MHz/T": -5.774, "Q_barn": -0.0256, "natural_abundance_percent": 0.038, "tests_on_radicals": {"with s-like spin": {"all_electron_a_in_HSE06_MHz": -275, "VASP's_error_percent": {"HSE06": 3, "r²SCAN": 15, "PBEsol": 6}}, "with pure p spin": {"all_electron_a_in_HSE06_MHz": -58.8, "VASP's_error_percent": {"HSE06": 5, "r²SCAN": 69, "PBEsol": 19}}, "VASP's_error_in_b_in_HSE06_percent": 2}}, "¹⁷⁷Hf": {"I": "7/2", "γ/2π_MHz/T": 1.728, "Q_barn": 3.37, "natural_abundance_percent": 18.6, "tests_on_radicals": {"with pure d spin": "none", "with s-like spin": {"all_electron_a_in_HSE06_MHz": 511, "VASP's_error_percent": {"HSE06": 10, "r²SCAN": 10, "PBEsol": 12}}, "VASP's_error_in_b_in_HSE06_percent": -7}}}, "about_the_shells": "No symmetry was imposed on the runs. The approximate point group has those of the crystal's operations that keep the nearby atoms within 0.07 Å (0.2 Å in a flexible network, if its bonds match), and the main spins and their couplings within 15%, in HSE06 or on a mesh if one was run. Spins and tensors are averaged over it, since the supercell and its k-point often have less symmetry than the defect. Where they split like nuclei by more than that, the group found is too low. A shell is the nuclei of one element that lie about as far from the defect's middle and whose principal values match within about 5% of the largest, by symmetry or by chance. Its values are their mean, and its place, neighbours and axis are those of one of them. Only the defect's own atoms, those with the most spin and the most strongly coupled are given, and none that lies nearly as close to the defect's image in the next cell. The values are for one frozen structure, whose spin can be gathered on fewer atoms than ESR finds. A real centre that hops or tunnels between like distortions shows their average, and one on another of the host's sites may differ.", "approximate_point_group": "C1", "shells": [{"nucleus": "⁶³Cu", "count": 1, "role": "the defect's own and the one with the most spin in HSE06", "place_Å": "0.00 0.00 0.00", "neighbours": "4 O at 1.95 to 2.37 Å and 4 Hf at 2.57 to 2.74 Å", "spin_on_each_atom": {"HSE06": 0.262, "DD-PBE0": 0.262, "r²SCAN": 0.266, "PBEsol": 0.254}, "spin_in_its_sphere_in_HSE06": {"s": 0.074, "p": 0.031, "d": 0.013}, "isotropic_a_MHz": {"HSE06": 1994, "DD-PBE0": 1995, "r²SCAN": 2088, "PBEsol": 1924}, "core's_part_of_a_in_HSE06_MHz": 7.37, "axial_b_MHz": {"HSE06": 41.6, "DD-PBE0": 41.1, "r²SCAN": 40.7, "PBEsol": 35.5}, "principal_values_in_HSE06_MHz": [2078, 1977, 1928], "axis_of_b_in_HSE06": "0.70 0.45 -0.56", "quadrupole_coupling_eQVzz/h_MHz": {"HSE06": -43.4, "DD-PBE0": -42.5, "r²SCAN": -39.5, "PBEsol": -32.7}, "η_in_HSE06": 0.23}, {"nucleus": "¹⁷O", "count": 1, "place_Å": "1.71 -1.07 -0.89", "from_the_nearest_atom_with_the_most_spin_Å": 2.2, "neighbours": "4 Hf at 2.09 to 2.30 Å and 1 Cu at 2.20 Å", "spin_on_each_atom": {"HSE06": 0.075, "DD-PBE0": 0.076, "r²SCAN": 0.077, "PBEsol": 0.078}, "spin_in_its_sphere_in_HSE06": {"s": 0.006, "p": 0.047}, "isotropic_a_MHz": {"HSE06": -52.4, "DD-PBE0": -52.2, "r²SCAN": -59.1, "PBEsol": -48.3}, "core's_part_of_a_in_HSE06_MHz": 7.79, "axial_b_MHz": {"HSE06": -10.4, "DD-PBE0": -10.6, "r²SCAN": -10.6, "PBEsol": -10.7}, "principal_values_in_HSE06_MHz": [-73.3, -42.0, -41.9], "axis_of_b_in_HSE06": "0.81 -0.41 -0.41", "quadrupole_coupling_eQVzz/h_MHz": {"HSE06": 1.3, "DD-PBE0": 1.3, "r²SCAN": 1.31, "PBEsol": 1.34}, "η_in_HSE06": 0.37}, {"nucleus": "¹⁷O", "count": 1, "place_Å": "-0.81 1.31 1.21", "from_the_nearest_atom_with_the_most_spin_Å": 1.96, "neighbours": "1 Cu at 1.96 Å and 3 Hf at 2.11 to 2.16 Å", "spin_on_each_atom": {"HSE06": 0.067, "DD-PBE0": 0.068, "r²SCAN": 0.07, "PBEsol": 0.069}, "spin_in_its_sphere_in_HSE06": {"s": 0.003, "p": 0.05}, "isotropic_a_MHz": {"HSE06": -27.8, "DD-PBE0": -27.5, "r²SCAN": -32.6, "PBEsol": -23.6}, "core's_part_of_a_in_HSE06_MHz": 8.85, "axial_b_MHz": {"HSE06": -11.1, "DD-PBE0": -11.2, "r²SCAN": -11.6, "PBEsol": -10.9}, "principal_values_in_HSE06_MHz": [-49.9, -16.8, -16.5], "axis_of_b_in_HSE06": "-0.50 0.55 0.67", "quadrupole_coupling_eQVzz/h_MHz": {"HSE06": -1.79, "DD-PBE0": -1.85, "r²SCAN": -2.04, "PBEsol": -2.22}, "η_in_HSE06": 0.62}, {"nucleus": "¹⁷⁷Hf", "count": 1, "place_Å": "3.24 -2.12 -1.85", "from_the_nearest_atom_with_the_most_spin_Å": 4.29, "neighbours": "7 O at 2.04 to 2.29 Å", "spin_on_each_atom": {"HSE06": 0.018, "DD-PBE0": 0.019, "r²SCAN": 0.022, "PBEsol": 0.024}, "spin_in_its_sphere_in_HSE06": {"s": 0.001, "p": 0.001, "d": 0.018}, "isotropic_a_MHz": {"HSE06": 42.1, "DD-PBE0": 42.9, "r²SCAN": 41.5, "PBEsol": 48.1}, "axial_b_MHz": {"HSE06": 1.2, "DD-PBE0": 1.24, "r²SCAN": 1.09, "PBEsol": 1.4}, "principal_values_in_HSE06_MHz": [44.5, 41.3, 40.5], "axis_of_b_in_HSE06": "0.75 -0.57 -0.34"}, {"nucleus": "¹⁷⁷Hf", "count": 1, "place_Å": "1.04 0.49 -2.30", "from_the_nearest_atom_with_the_most_spin_Å": 2.57, "neighbours": "7 O at 2.08 to 2.30 Å and 1 Cu at 2.57 Å", "spin_on_each_atom": {"HSE06": 0.157, "DD-PBE0": 0.155, "r²SCAN": 0.15, "PBEsol": 0.134}, "spin_in_its_sphere_in_HSE06": {"s": 0.002, "p": 0.004, "d": 0.14}, "isotropic_a_MHz": {"HSE06": 25.3, "DD-PBE0": 25.5, "r²SCAN": 25.0}, "axial_b_MHz": {"HSE06": 8.07, "DD-PBE0": 8.16, "r²SCAN": 7.43, "PBEsol": 7.53}, "principal_values_in_HSE06_MHz": [41.4, 19.0, 15.4], "axis_of_b_in_HSE06": "-0.50 -0.15 0.85"}, {"nucleus": "¹⁷O", "count": 1, "place_Å": "2.29 1.57 -0.70", "from_the_nearest_atom_with_the_most_spin_Å": 2.86, "neighbours": "4 Hf at 2.12 to 2.30 Å", "spin_on_each_atom": {"HSE06": 0.068, "DD-PBE0": 0.068, "r²SCAN": 0.064, "PBEsol": 0.061}, "spin_in_its_sphere_in_HSE06": {"s": 0.002, "p": 0.032}, "isotropic_a_MHz": {"HSE06": -14.9, "DD-PBE0": -14.4, "r²SCAN": -18.5, "PBEsol": -8.81}, "core's_part_of_a_in_HSE06_MHz": 5.7, "axial_b_MHz": {"HSE06": -7.7, "DD-PBE0": -7.67, "r²SCAN": -7.59, "PBEsol": -6.95}, "principal_values_in_HSE06_MHz": [-30.3, -7.3, -7.12], "axis_of_b_in_HSE06": "0.80 0.49 -0.34", "quadrupole_coupling_eQVzz/h_MHz": {"HSE06": -0.45, "DD-PBE0": -0.45, "r²SCAN": -0.46, "PBEsol": -0.39}, "η_in_HSE06": 0.67}, {"nucleus": "¹⁷⁷Hf", "count": 1, "place_Å": "3.23 3.08 -1.85", "from_the_nearest_atom_with_the_most_spin_Å": 4.83, "neighbours": "7 O at 2.05 to 2.24 Å", "spin_on_each_atom": {"HSE06": 0.012, "DD-PBE0": 0.012, "r²SCAN": 0.012, "PBEsol": 0.014}, "spin_in_its_sphere_in_HSE06": {"s": 0.001, "d": 0.01}, "isotropic_a_MHz": {"HSE06": 23.3, "DD-PBE0": 23.4, "r²SCAN": 21.0, "PBEsol": 23.6}, "axial_b_MHz": {"HSE06": -0.68, "DD-PBE0": -0.68, "r²SCAN": -0.65, "PBEsol": -0.73}, "principal_values_in_HSE06_MHz": [24.4, 23.5, 21.9], "axis_of_b_in_HSE06": "-0.33 0.52 0.79"}, {"nucleus": "¹⁷⁷Hf", "count": 1, "place_Å": "0.59 2.62 0.28", "from_the_nearest_atom_with_the_most_spin_Å": 2.7, "neighbours": "7 O at 2.08 to 2.26 Å and 1 Cu at 2.70 Å", "spin_on_each_atom": {"HSE06": 0.111, "DD-PBE0": 0.109, "r²SCAN": 0.1, "PBEsol": 0.092}, "spin_in_its_sphere_in_HSE06": {"s": 0.001, "p": 0.002, "d": 0.095}, "isotropic_a_MHz": {"HSE06": -3.69, "DD-PBE0": -2.98, "r²SCAN": -6.55}, "axial_b_MHz": {"HSE06": 3.97, "DD-PBE0": 4.02, "r²SCAN": 3.41, "PBEsol": 3.47}, "principal_values_in_HSE06_MHz": [-8.92, -6.4, 4.25], "axis_of_b_in_HSE06": "0.03 0.99 0.12"}], "agreement_between_methods": {"about": "Each is against HSE06. The overlap is 1 − Σ|s − s′|/Σ(|s| + |s′|) over all atoms, and is 1 where their spins are the same. The counts and the mean are over the shells above that have a principal value of 5 MHz or more in HSE06, and the mean is of the changes' sizes, in the principal value whose axis lies nearest to that of HSE06's largest. DD-PBE0 has nearly HSE06's share of exact exchange in this host, so their agreement is little test.", "DD-PBE0": {"overlap_of_the_atoms'_spins": 0.99, "shells_with_the_same_sign_of_a": "8 of 8", "same_strongest_shell": true, "mean_change_in_the_largest_principal_value_percent": 2}, "r²SCAN": {"overlap_of_the_atoms'_spins": 0.97, "shells_with_the_same_sign_of_a": "8 of 8", "same_strongest_shell": true, "mean_change_in_the_largest_principal_value_percent": 10}, "PBEsol": {"overlap_of_the_atoms'_spins": 0.94, "shells_with_the_same_sign_of_a": "8 of 8", "same_strongest_shell": true, "mean_change_in_the_largest_principal_value_percent": 13}}, "host_crystal": {"space_group": "P2_1/c", "primitive_cell_Å": ["5.1136 0.0000 -0.0068", "0.0000 5.1816 0.0000", "-0.8647 0.0000 5.2237"], "supercell_matrix": [[-1, 2, -1], [1, 2, 1], [2, -1, -1]], "nearest_image_Å": 12.4}, "run_times": ["a rough start in PBEsol or PBEsol+U, an HSE06 relaxation, and the couplings in HSE06 and then in the three other methods, in VASP (145 atoms): 6,520 s on 16 vCPUs (AMD EPYC)."]}